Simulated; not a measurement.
{"material": "amorphous SiO₂/largely crystalline HfO₂ with an oxide layer of Ta, at 10.9×10¹⁴ cations/cm²", "family": "thinner and thicker dipole layers between amorphous silica and largely crystalline hafnia", "design": {"dopant": "Ta", "codopant": null, "share": 50, "cations": 12}, "added_cations_1e14_per_cm2": {"Ta": 10.88}, "method": "Learned potentials made this structure. NEP89 quenched the two films, and PET-MAD relaxed them, and then, with every mass set to 25 u, melted the middle of the stack at 5000 K, held it at 3200 K for 4.5 ps, cooled it to 1400 K in 9 ps and then to 100 K, and relaxed it. r²SCAN at 500 eV (PAW, Γ point, dipole correction) then relaxed it for up to 12 steps, towards 0.12 eV/Å. Atoms tagged 0 stayed where the potentials put them, and those tagged 2 moved as one body. The undoped stacks' and crystalline oxides' values were calculated beforehand in the DFT code, with the same PAW files. A threshold shift is the vacuum step of a blank, which is the same stack with a layer of HfO₂, less this stack's. The blank's layer has as many cations as this one. What HSE06 adds to the blank is taken from a blank with eight. No cell was tested for whether bonds still join the silica to the hafnia.", "check_against_measurements": "At this dose the method failed its check. With La, Al and Y, mean shifts from the blank were 0.37 V off, where predicting no shift gives 0.29, though the three came out in the measured order. From the stack with no layer, which wasn't the check's zero, they were 0.20 V off. The measured values were interpolated or scaled from other doses, and the other elements and quantities are unchecked at this one. Measured with Ta alone, in other stacks: about +0.1 V from a cap of unknown dose (Sato et al., VLSI Symposium 2008).", "limits": "There is no silicon channel, gate metal or fixed charge, and the layer was put at the interface by hand. The potentials have no explicit long-range electrostatics. PET-MAD's energies favour large dipoles more than r²SCAN's do, so it probably exaggerates differences between layers. The slab's free faces can set its gap. The melt's height is fixed by an assumed volume for each oxide, which the added thickness mostly repeats.", "note": "This is one small glass. Its step scatters from glass to glass by 0.6 to 1.2 V, depending on the layer, so only the mean of many is a prediction. A state's shares are as the DFT code divides it among the atoms, and another division would give other shares.", "zero_of_the_shifts": "The blank only adds HfO₂ to HfO₂, which should shift nothing, yet its vacuum step lies 0.41 ± 0.05 V from that of the stack with no layer, for an unknown cause. So the zero of these shifts is unsure by about that much, and those from the blank were mostly more negative than the measured ones. This layer's mean shift is negative from the blank and positive from the stack with no layer, so the calculation doesn't show which way it moves a threshold.", "threshold_shift_of_all_cells_V": {"mean": -0.365, "standard_error": 0.061, "cells": 128, "mean_from_the_stack_with_no_layer": 0.045}, "r2SCAN": {"vacuum_step_hafnia_less_silica_eV": -2.133, "slab_gap_eV": 3.547, "highest_filled_state_shares": {"O": 0.96, "Si": 0.02, "Hf": 0.01, "Ta": 0.01}, "lowest_empty_state_shares": {"O": 0.34, "Si": 0.0, "Hf": 0.04, "Ta": 0.62}, "threshold_shift_V": 0.525, "largest_force_left_eV_per_angstrom": 0.194, "dopants": {"Ta": {"effective_coordination_number": 5.01, "oxygen_bond_angstrom": 1.934, "share_of_its_oxygens_on_Si": 0.19, "share_of_its_oxygens_on_Hf": 0.57}}, "Si_O_Si_bridges": 43, "oxygens_on_one_Si": 10, "O_O_bonds": 0}, "structure_from_the_learned_potentials": {"cell_angstrom": [10.5, 10.5, 32.0], "elements": "O Si O O O O Si O O O Si O O O Si O O Si O Si O Si O O O Si O Si Si O Si Si O O O O Si O O O O O Si O O O O O Si Si Si Si O O O O O O O O Si O O Si Si Si O O Si O Si O Hf O O O Hf Hf Hf O O O Hf Hf O O O Hf Hf O O Hf O O O O Hf O O Hf Hf Hf O O O O O O Hf O Hf O O O O O Hf O Hf Hf O Hf O Hf O O O O O O Hf O Hf O O O O O Hf Hf O O O O O O O O O O O O O O Ta O Ta O O Ta Ta O O Ta O Ta O O O Ta Ta O Ta O Ta O O O Ta O O O O O O Ta", "tags": "101011110110010110111010100010111101110000100001001010100100000101101100222222211122122112121111122112221122211121212121212121212211221212111211111111111111111111111111111111111111111111", "positions_angstrom": [[4.744, 1.796, 13.547], [9.276, 6.598, 9.089], [8.917, 1.095, 11.047], [2.996, 5.014, 5.372], [6.466, 2.111, 11.38], [7.816, 8.06, 12.386], [0.628, 6.287, 14.137], [8.168, 0.898, 13.534], [1.563, 6.036, 7.103], [8.781, 6.406, 10.614], [9.443, 1.056, 12.594], [9.256, 2.443, 7.656], [2.486, 1.594, 9.096], [6.399, 9.666, 13.827], [8.118, 1.306, 7.545], [6.763, 10.054, 11.07], [5.071, 8.318, 12.205], [5.619, 5.34, 8.643], [1.752, 10.458, 10.978], [3.012, 0.459, 10.133], [0.139, 4.675, 11.271], [3.418, 9.474, 7.626], [2.406, 8.803, 12.856], [8.483, 7.932, 8.57], [3.555, 6.124, 12.034], [4.455, 5.193, 6.074], [5.246, 6.572, 5.712], [1.819, 4.564, 6.439], [3.421, 1.443, 14.413], [4.248, 5.209, 7.732], [1.61, 10.168, 12.562], [1.32, 3.956, 10.35], [9.246, 0.179, 15.747], [2.717, 4.706, 10.04], [0.328, 7.123, 9.035], [8.009, 5.58, 13.06], [6.506, 9.036, 12.325], [1.662, 2.97, 11.657], [0.644, 3.569, 8.943], [4.739, 2.2, 7.789], [10.146, 8.079, 6.661], [4.772, 8.794, 7.05], [8.772, 6.763, 12.194], [6.522, 4.073, 8.123], [7.016, 1.912, 6.511], [3.622, 9.763, 9.228], [6.17, 6.789, 8.17], [4.138, 1.066, 11.098], [5.922, 2.996, 7.032], [5.887, 7.631, 6.797], [7.356, 0.994, 10.582], [8.675, 8.676, 7.145], [0.015, 10.35, 12.84], [8.685, 10.321, 7.193], [10.012, 2.51, 13.01], [0.257, 4.085, 6.336], [2.465, 3.141, 6.96], [10.212, 6.97, 12.937], [2.119, 8.528, 7.479], [7.323, 1.287, 8.96], [10.026, 3.853, 7.789], [3.101, 0.407, 6.893], [5.366, 3.873, 5.772], [3.977, 4.961, 11.045], [0.922, 7.451, 7.542], [4.955, 2.15, 11.962], [4.406, 3.649, 11.853], [9.201, 5.213, 8.19], [0.467, 3.705, 12.579], [5.294, 5.365, 10.192], [3.167, 1.871, 7.641], [7.318, 8.254, 6.307], [9.72, 2.428, 25.099], [8.365, 9.432, 26.559], [3.114, 5.928, 26.569], [8.365, 5.927, 26.561], [9.733, 5.927, 25.092], [7.063, 4.175, 26.198], [9.732, 9.429, 25.09], [6.956, 8.276, 21.883], [4.626, 9.741, 22.935], [9.7, 9.419, 23.086], [1.818, 7.678, 26.199], [7.07, 7.678, 26.19], [4.477, 5.605, 19.183], [8.306, 0.692, 24.609], [5.915, 2.43, 26.627], [3.32, 0.723, 22.354], [8.728, 7.799, 22.511], [3.056, 4.17, 24.618], [4.811, 9.846, 17.88], [1.81, 0.68, 26.206], [10.298, 9.03, 17.838], [1.304, 6.082, 22.566], [7.855, 7.409, 18.542], [4.1, 1.874, 20.694], [1.175, 8.954, 19.378], [0.662, 2.428, 26.628], [5.585, 4.176, 24.814], [9.512, 7.002, 17.224], [6.652, 5.95, 19.558], [4.48, 5.928, 25.096], [0.337, 4.176, 24.816], [5.925, 5.933, 26.619], [3.474, 4.524, 21.902], [9.558, 2.395, 22.951], [3.069, 7.68, 24.615], [5.584, 0.682, 24.814], [4.468, 2.429, 25.106], [1.809, 9.74, 22.628], [0.02, 0.588, 22.23], [4.219, 7.354, 22.067], [5.926, 9.427, 26.62], [6.828, 4.448, 18.298], [5.595, 7.68, 24.802], [2.614, 2.74, 15.07], [7.063, 0.681, 26.198], [0.062, 4.174, 21.554], [4.48, 9.43, 25.098], [6.809, 9.175, 18.329], [3.106, 2.431, 26.587], [2.325, 7.797, 22.506], [8.307, 4.169, 24.61], [8.588, 4.014, 22.104], [0.673, 5.932, 26.623], [2.225, 7.464, 20.433], [3.114, 9.431, 26.57], [1.687, 1.994, 22.441], [0.336, 0.682, 24.815], [3.055, 0.692, 24.62], [0.305, 0.159, 16.823], [7.082, 9.239, 16.42], [1.812, 4.175, 26.205], [8.357, 2.43, 26.578], [6.045, 10.405, 20.225], [0.347, 7.679, 24.806], [6.733, 4.103, 15.422], [8.32, 7.68, 24.605], [5.084, 3.457, 21.536], [1.804, 4.042, 22.697], [3.087, 2.188, 18.35], [0.672, 9.425, 26.622], [6.422, 5.05, 21.347], [9.139, 5.882, 22.974], [3.588, 9.935, 20.551], [0.046, 6.733, 15.584], [0.586, 4.654, 13.878], [8.621, 0.36, 21.378], [8.798, 5.537, 20.411], [6.372, 1.456, 15.903], [5.622, 7.85, 19.624], [10.273, 7.827, 21.191], [4.529, 3.618, 16.733], [2.756, 7.828, 17.842], [6.323, 3.046, 17.044], [2.271, 10.338, 18.233], [5.234, 8.742, 21.307], [5.302, 6.401, 14.191], [4.509, 2.319, 23.064], [0.176, 5.992, 20.657], [2.768, 6.157, 18.841], [3.781, 0.575, 15.739], [8.981, 2.661, 19.744], [9.622, 3.231, 18.052], [2.194, 6.62, 14.18], [4.108, 0.739, 19.082], [9.649, 5.002, 17.678], [7.89, 6.676, 15.907], [0.648, 2.306, 17.305], [7.595, 1.179, 20.186], [6.959, 5.749, 14.632], [2.258, 5.018, 17.312], [3.288, 9.338, 16.525], [8.107, 0.166, 18.651], [2.712, 3.272, 16.878], [2.323, 0.799, 13.461], [1.573, 9.657, 15.765], [1.67, 4.963, 19.884], [7.402, 0.127, 15.121], [7.014, 2.606, 21.477], [0.555, 0.017, 20.406], [4.003, 8.339, 15.201], [0.374, 6.879, 18.87], [5.743, 1.889, 18.584], [8.317, 2.583, 17.025], [3.722, 7.475, 13.365]]}, "structure_after_r2SCAN": {"cell_angstrom": [10.5, 10.5, 32.0], "elements": "O Si O O O O Si O O O Si O O O Si O O Si O Si O Si O O O Si O Si Si O Si Si O O O O Si O O O O O Si O O O O O Si Si Si Si O O O O O O O O Si O O Si Si Si O O Si O Si O Hf O O O Hf Hf Hf O O O Hf Hf O O O Hf Hf O O Hf O O O O Hf O O Hf Hf Hf O O O O O O Hf O Hf O O O O O Hf O Hf Hf O Hf O Hf O O O O O O Hf O Hf O O O O O Hf Hf O O O O O O O O O O O O O O Ta O Ta O O Ta Ta O O Ta O Ta O O O Ta Ta O Ta O Ta O O O Ta O O O O O O Ta", "tags": "101011110110010110111010100010111101110000100001001010100100000101101100222222211122122112121111122112221122211121212121212121212211221212111211111111111111111111111111111111111111111111", "positions_angstrom": [[4.632, 1.656, 13.565], [9.276, 6.598, 9.089], [8.868, 1.077, 11.053], [2.996, 5.014, 5.372], [6.406, 1.977, 11.419], [7.733, 7.945, 12.361], [0.601, 6.242, 14.079], [8.129, 0.908, 13.56], [1.563, 6.036, 7.103], [8.763, 6.353, 10.589], [9.393, 1.019, 12.59], [9.256, 2.443, 7.656], [2.486, 1.594, 9.096], [6.335, 9.64, 13.653], [8.118, 1.306, 7.545], [6.778, 9.95, 10.949], [5.008, 8.25, 12.046], [5.619, 5.34, 8.643], [1.644, 10.446, 10.896], [2.955, 0.432, 10.116], [0.161, 4.634, 11.266], [3.418, 9.474, 7.626], [2.297, 8.687, 12.652], [8.483, 7.932, 8.57], [3.508, 6.018, 11.999], [4.455, 5.193, 6.074], [5.246, 6.572, 5.712], [1.819, 4.564, 6.439], [3.246, 1.377, 14.365], [4.248, 5.209, 7.732], [1.496, 10.065, 12.458], [1.336, 3.902, 10.346], [9.149, -0.087, 15.651], [2.754, 4.589, 10.01], [0.328, 7.123, 9.035], [7.964, 5.451, 12.968], [6.452, 8.94, 12.184], [1.664, 2.908, 11.654], [0.644, 3.569, 8.943], [4.739, 2.2, 7.789], [10.146, 8.079, 6.661], [4.772, 8.794, 7.05], [8.722, 6.676, 12.164], [6.522, 4.073, 8.123], [7.016, 1.912, 6.511], [3.622, 9.763, 9.228], [6.17, 6.789, 8.17], [4.058, 0.984, 11.133], [5.922, 2.996, 7.032], [5.887, 7.631, 6.797], [7.325, 0.936, 10.558], [8.675, 8.676, 7.145], [-0.091, 10.254, 12.778], [8.685, 10.321, 7.193], [10.022, 2.447, 13.008], [0.257, 4.085, 6.336], [2.465, 3.141, 6.96], [10.156, 6.916, 12.903], [2.119, 8.528, 7.479], [7.323, 1.287, 8.96], [10.026, 3.853, 7.789], [3.101, 0.407, 6.893], [5.366, 3.873, 5.772], [3.992, 4.862, 11.026], [0.922, 7.451, 7.542], [4.895, 2.046, 11.994], [4.417, 3.572, 11.876], [9.201, 5.213, 8.19], [0.471, 3.648, 12.563], [5.309, 5.316, 10.2], [3.167, 1.871, 7.641], [7.318, 8.254, 6.307], [9.584, 2.411, 24.883], [8.229, 9.415, 26.344], [2.978, 5.911, 26.354], [8.228, 5.91, 26.345], [9.596, 5.91, 24.877], [6.927, 4.158, 25.983], [9.596, 9.412, 24.875], [6.805, 8.281, 21.742], [4.467, 9.682, 22.744], [9.608, 9.386, 22.872], [1.682, 7.66, 25.984], [6.933, 7.661, 25.975], [4.346, 5.393, 19.14], [8.17, 0.675, 24.394], [5.779, 2.413, 26.412], [3.194, 0.69, 22.154], [8.583, 7.818, 22.302], [2.92, 4.153, 24.403], [4.696, 9.703, 17.702], [1.674, 0.663, 25.991], [10.153, 8.797, 17.744], [1.156, 6.08, 22.384], [7.735, 7.242, 18.39], [4.002, 1.797, 20.521], [0.915, 8.874, 19.343], [0.526, 2.411, 26.413], [5.449, 4.159, 24.599], [9.404, 6.787, 17.11], [6.572, 5.797, 19.399], [4.344, 5.911, 24.881], [0.2, 4.158, 24.6], [5.788, 5.916, 26.403], [3.539, 4.545, 21.83], [9.374, 2.338, 22.764], [2.932, 7.663, 24.399], [5.448, 0.665, 24.599], [4.332, 2.412, 24.89], [1.672, 9.698, 22.399], [-0.125, 0.598, 22.048], [4.105, 7.271, 21.934], [5.789, 9.41, 26.405], [6.701, 4.301, 18.115], [5.459, 7.663, 24.587], [2.508, 2.786, 14.833], [6.927, 0.664, 25.982], [-0.169, 4.103, 21.388], [4.343, 9.413, 24.883], [6.684, 8.994, 18.131], [2.97, 2.414, 26.372], [2.224, 7.766, 22.33], [8.171, 4.152, 24.395], [8.392, 3.989, 21.998], [0.537, 5.915, 26.408], [2.153, 7.459, 20.231], [2.978, 9.414, 26.355], [1.572, 1.998, 22.216], [0.2, 0.665, 24.6], [2.919, 0.675, 24.404], [0.257, -0.137, 16.64], [6.983, 9.0, 16.233], [1.675, 4.158, 25.99], [8.22, 2.413, 26.363], [5.924, 10.288, 20.034], [0.211, 7.662, 24.59], [6.44, 3.928, 15.191], [8.184, 7.663, 24.39], [5.0, 3.374, 21.328], [1.743, 4.063, 22.304], [2.891, 1.944, 18.272], [0.536, 9.408, 26.406], [6.384, 4.965, 21.252], [9.031, 5.904, 22.725], [3.498, 9.864, 20.38], [-0.017, 6.659, 15.515], [0.562, 4.613, 13.855], [8.498, 0.288, 21.165], [8.628, 5.417, 20.18], [6.18, 1.22, 15.856], [5.505, 7.689, 19.481], [10.06, 7.783, 20.883], [4.363, 3.407, 16.685], [2.889, 7.458, 17.522], [6.182, 2.909, 16.846], [2.089, 10.009, 18.08], [5.081, 8.651, 21.109], [5.242, 6.408, 14.103], [4.431, 2.249, 22.857], [-0.02, 5.885, 20.517], [2.655, 5.966, 18.746], [3.352, 0.655, 15.834], [8.868, 2.421, 19.349], [9.521, 3.0, 17.696], [2.161, 6.614, 14.152], [4.052, 0.618, 18.917], [9.589, 4.795, 17.497], [7.8, 6.395, 15.806], [0.55, 2.02, 17.0], [7.472, 1.07, 19.939], [6.835, 5.588, 14.486], [2.08, 4.66, 17.385], [3.162, 9.103, 16.423], [7.965, -0.022, 18.434], [2.548, 2.976, 16.725], [2.207, 0.635, 13.428], [1.464, 9.285, 15.595], [1.652, 4.863, 20.081], [7.301, -0.016, 15.024], [6.944, 2.535, 21.213], [0.415, 0.034, 20.227], [4.023, 8.501, 14.946], [0.363, 6.588, 18.722], [5.665, 1.762, 18.463], [8.185, 2.513, 16.62], [3.659, 7.445, 13.231]]}, "run_times": ["melt and quench of 2 cells with the learned potential PET-MAD, 64 runs (186 atoms): 2,757 to 5,511 s each on 4 vCPUs (AMD EPYC, Intel Xeon).", "r²SCAN relaxation, 128 runs (186 atoms): 140 to 1,916 s each on 16 vCPUs (AMD EPYC, Intel Xeon).", "HSE06 single point, 4 runs (186 atoms): 699 to 1,373 s each on 16 vCPUs (AMD EPYC, Intel Xeon)."]}